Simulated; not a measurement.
{"property": "adsorption energy", "adsorbate": "GeCl4", "adsorbate_name": "germanium tetrachloride", "adsorbate_formula": "Cl4Ge", "surface": "bare NiSi(010), in the setting Pnma, whose b is the shortest axis", "series": ["Adsorption of the compounds MCl4 on bare NiSi(010), in the setting Pnma, whose b is the shortest axis, changing the central atom M", "Adsorption of GeCl4 on bare silicides and aluminides, changing the compound"], "definition": "The energy of the slab with one adsorbate, less those of the relaxed clean slab and the free adsorbate, so that a negative one means binding. It has no zero-point, thermal or spin–orbit term.", "method": "Plane-wave PAW DFT, with a dipole correction and Gaussian smearing of 0.2 eV, extrapolated to none. r²SCAN+rVV10 relaxed the slabs at a cutoff of 570 eV with a shifted 2×2 mesh, and their energies are single points with a shifted 3×3 mesh. rev-vdW-DF2 and vdW-DF2 each relaxed the lowest structure and its references again, with no search of its own (so a looser form may be lower in it) and with the slab scaled to its own lattice, at 510 eV (570 for vdW-DF2). The free adsorbate is in a box, at Γ with 0.01 eV of smearing. The DFT code's cutoffs are the middle of a smooth edge, and its single points have its search for lower electronic states. The slab's runs have no spin.", "slab": "The slab was cut from the bulk crystal, with 5 atomic layers. The lowest 2 are held at the bulk's places. Its cell has 40 Ni and 40 Si, and one adsorbate on one side, which is 0.89 per nm².", "search": "The learned potential PET-MAD with D3 and another learned potential proposed poses from 208 starts and 48 further moves. DFT took a few steps in 12 trials, and went on to relax 3. The search was for the whole molecule, and didn't look for its reactions, whose products may lie much lower. Starts were put in contact, so a barrier may lie between the gas and a structure here.", "known_errors": "This sort of face wasn't checked against measurements. On others r²SCAN+rVV10 mostly bound small adsorbates too strongly, with mean errors of 23% for atoms, radicals and CO on bare metals, 31% for other molecules there and 41% on bare conducting compounds. Against the RPA on its own structures, on Cu, Ru, Mo and TiN, r²SCAN+rVV10 bound molecules more strongly by 0.42 eV on average (44%, in 38 cases), and atoms and radicals by 0.45 eV (12%, in 17). rev-vdW-DF2 did so by 21% and 13%. In 70 random cases, two searches that were at least as thorough as this one differed by over 0.05 eV in five (by up to 1.2 eV, or about 50%), and in a sixth only one of them found a minimum with the molecule whole. So a lower structure is missed in a few per cent or more. In 25 cases, 1.3 to 2 times the area moved the energy by 0.02 eV on average (1%), and 0.19 at most. On ten metallic faces two more held layers moved CO's and O's energies by 0.06 eV on average (2%), and by 0.13 at most.", "notes": ["This five-layer slab takes a (1×2) distortion of up to 0.5 Å, which is calculated and not a measured one, and an adsorbate can change it.", "The energies here count from a higher, metastable form."], "doubts": ["Some of these results are doubtful; see the notes after them."], "adsorption_energy_eV": {"r²SCAN+rVV10": -2.71, "rev-vdW-DF2": null, "vdW-DF2": null}, "why_null": {"rev-vdW-DF2": "It didn't keep this form in that functional. It is split into Cl3Ge (bonded to the surface's Ni and Si) and Cl (bonded to the surface's Si). Within the adsorbate 1 Ge–Cl bond opened. Within the slab 4 Ni–Si bonds formed.", "vdW-DF2": "It didn't keep this form in that functional. It is split into Cl2Ge (bonded to the surface's Ni and Si), Cl (bonded to the surface's Si) and Cl (bonded to the surface's Ni). Within the adsorbate 2 Ge–Cl bonds opened."}, "lower_product_from_another_start": {"about": "So in r²SCAN+rVV10 the whole adsorbate is at best metastable. The barrier to this wasn't calculated and may be high, and other products may lie lower.", "binding": "It is split into Cl3Ge (bonded to the surface's Ni and Si) and Cl (bonded to the surface's Si). Within the adsorbate 1 Ge–Cl bond opened.", "energy_from_the_same_zero_eV": {"r²SCAN+rVV10": -3.54, "rev-vdW-DF2": null, "vdW-DF2": null}, "why_null": {"rev-vdW-DF2": "It didn't keep this form in that functional. It is split into ClGe (bonded to the surface's Ni) and 3 × Cl (bonded to the surface's Si). Within the adsorbate 3 Ge–Cl bonds opened. Within the slab 4 Ni–Si bonds formed.", "vdW-DF2": "It didn't keep this form in that functional. It is split into Ge (bonded to the surface's Ni) and 4 × Cl (bonded to the surface's Si). Within the adsorbate 4 Ge–Cl bonds opened."}}, "in_r²SCAN+rVV10": {"geometry": {"about": "A bond here is a distance within 0.4 Å of the sum of two covalent radii, or 0.3 Å with H.", "binding": "2 of its Cl are each bonded to 1 Ni of the surface; 1 of its Cl is bonded to 1 Si of the surface; its Ge is bonded to 1 Si of the surface.", "bonds_to_the_surface": {"adsorbate Cl (which had bonds to 1 Ge) to surface Ni": {"ang": [2.29, 2.3], "bond_index_ICOBI": [0.24, 0.24]}, "adsorbate Cl (which had bonds to 1 Ge) to surface Si": {"ang": [2.23], "bond_index_ICOBI": [0.6]}, "adsorbate Ge (which had bonds to 4 Cl) to surface Si": {"ang": [2.51], "bond_index_ICOBI": [0.66]}}, "height_of_its_lowest_Cl_over_the_outermost_Ni_and_Si_ang": 2.06, "its_most_changed_bonds_free_and_adsorbed_ang": {"Ge–Cl": [[2.114, 2.553], [2.115, 2.479], [2.115, 2.473], [2.115, 2.148]]}, "largest_move_in_the_slab_but_for_H_ang": {"Ni": 0.26}, "shortest_distance_to_its_periodic_images_ang": 7.22}, "parts_of_the_energy_eV": {"straining_the_slab": 0.28, "straining_the_adsorbate": 4.27, "joining_the_two_in_those_shapes": -7.26}, "rVV10's_term_within_the_whole_eV": -0.57, "bader_charges_e": {"net_on_the_adsorbate's_atoms": -1.19, "at_its_closest_bonds_before_and_after": {"surface Ni": [-0.53, -0.25], "adsorbate Cl (which had bonds to 1 Ge)": [-0.49, -0.57], "adsorbate Ge (which had bonds to 4 Cl)": [1.98, 1.11], "surface Si": [0.27, 0.67]}}, "dipole_of_the_free_adsorbate_debye": 0.0, "work_function_clean_and_covered_eV": [4.81, 5.26], "d_band_centre_of_the_clean_site_from_the_fermi_level_eV": {"Ni": -1.97}, "vibrations": {"about": "Harmonic and unscaled. The slab is fixed but for atoms bonded to the adsorbate (unless 6.5 or more times as heavy as their partner), so some modes are partly the slab's. The zero-point change is with all of it fixed. The adsorbed list has only modes with over 12% of their kinetic energy on the adsorbate, so it may lack the Si–Cl and Ge–Si stretching against the surface, in which mostly the slab's lighter atom moves. Modes against the surface are rough, and those under 100 cm⁻¹ aren't listed.", "free_per_cm": [450, 448, 448, 387, 168, 168, 168, 123, 123], "adsorbed_per_cm": [414, 375, 269, 266, 215, 200, 187, 185, 178, 170, 162, 154, 146, 135, 128, 100], "change_of_zero_point_energy_on_adsorption_eV": 0.0}, "other_relaxed_structures": [{"binding": "2 of its Cl are each bonded to 1 Ni of the surface; 1 of its Cl is bonded to 1 Si of the surface; its Ge is bonded to 1 Si of the surface.", "closest_bonds": ["adsorbate Cl (which had bonds to 1 Ge) to surface Ni, 2.25 Å", "adsorbate Cl (which had bonds to 1 Ge) to surface Ni, 2.32 Å"], "energy_from_the_same_zero_eV": -2.61}], "structure": {"about": "In Å, from the slab's nearest atom, with z along the outward normal.", "cell_ang": [[10.179, 0.0, 0.0], [0.0, 11.095, 0.0], [0.0, 0.0, 28.0]], "adsorbate": ["Ge -1.54 1.96 2.19", "Cl 0.59 0.70 2.03", "Cl 0.01 3.88 2.35", "Cl -2.09 2.15 4.26", "Cl -2.46 -0.42 2.13"], "nearest_atoms_of_the_slab": ["Si 0.00 0.00 0.00", "Ni 0.76 4.32 0.22", "Ni -1.76 -1.41 0.18", "Si -2.55 2.76 0.04", "Ni -1.73 5.01 -0.11", "Ni -4.26 -2.17 -0.12", "Si -5.12 0.02 -0.04", "Si 2.46 2.88 -0.13", "Si 0.05 6.55 -0.09", "Si -3.15 -0.54 -1.42", "Ni 0.86 -2.18 -0.14", "Ni 0.93 1.69 -1.45", "Ni -1.57 1.14 -1.39", "Si -0.63 3.38 -1.39", "Si 1.89 -0.52 -1.42"]}}, "orbital_levels_from_the_vacuum_eV": {"about": "An empty level within 1.2 eV of the vacuum is left out.", "r²SCAN+rVV10": {"free_adsorbate": {"highest_filled": -8.57, "lowest_empty": -3.28}}}, "notes_on_the_results": {"doubts": ["It counts as whole, but has 1 Ge–Cl bond stretched by over 18%, and so has gone part of the way to a reaction."]}, "runs_below": "They are those on the slab with its adsorbate, and any that ran out of memory. The references' had like inputs, and are left out with their warnings. The first steps were stopped after six on purpose, which the DFT code can call a failure.", "run_times": ["relaxations with a learned potential, and not DFT (85 atoms): 15 s on one shared H100.", "search for poses with the learned potential PET-MAD-S 1.6.0 and D3 (85 atoms): 784 s on 16 vCPUs (AMD EPYC).", "r²SCAN+rVV10 first steps from several poses in the DFT code, 4 runs (85 atoms): 260 to 656 s each on 8 vCPUs (AMD EPYC).", "r²SCAN+rVV10 relaxation, 2 runs (85 atoms): 138 to 245 s each on 8 vCPUs (Intel Xeon).", "r²SCAN+rVV10 forces at displaced structures, for vibrations, in the DFT code (85 atoms): 3,847 s on 8 vCPUs (AMD EPYC).", "run in the DFT code that needed more memory: 596 s on 8 vCPUs (Intel Xeon).", "r²SCAN+rVV10 single point (85 atoms): 357 s on 16 vCPUs (AMD EPYC).", "r²SCAN+rVV10 single point, 2 runs (85 atoms): 335 to 341 s each on 8 vCPUs (AMD EPYC).", "rev-vdW-DF2 relaxation, 2 runs (85 atoms): 207 to 255 s each on 8 vCPUs (AMD EPYC).", "rev-vdW-DF2 single point, 2 runs (85 atoms): 226 s each on 8 vCPUs (Intel Xeon).", "vdW-DF2 relaxation, 2 runs (85 atoms): 661 to 1,010 s each on 8 vCPUs (Intel Xeon).", "vdW-DF2 single point, 2 runs (85 atoms): 71 to 127 s each on 8 vCPUs (AMD EPYC)."]}